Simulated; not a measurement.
{"formula": "La3PuS4", "space_group": "C2/m", "property": "relaxed structure and formation energy", "method": {"name": "r²SCAN", "program": "dft", "known_error": "On compounds of Pa to Cm in our tests, with or without rVV10, it missed over 50 measured formation enthalpies by 0.07 to 0.08 eV per atom and 147 volumes by 2.2% on average."}, "notes": ["A learned potential took the relaxation's first steps, and DFT finished it. No distortion of lower symmetry was looked for, except any that an order of spins or orbitals brings, so the crystal may be unstable against one.", "The values with spin–orbit coupling rest on a further run, with no atom moved and the spins started along c. All the others leave it out. With Pa to Cm we haven't tested the coupling's effect on the formation energy against measurement, and it can differ much between functionals and between programs.", "The hull is built from a list of measured and predicted phases of these elements, in the same method. Most of those were relaxed by a learned potential and then loosely by DFT, which in a few left the potential's cell as it was.", "In our tests the cohesive energies of Th to Cm missed by up to 1 eV per atom.", "The density takes Pu's mass number as 244.", "The states at the Fermi level are averaged over about 0.1 eV.", "A label such as La1 counts that element's sites, in the structure's order.", "Our list of phases has no other structure of this formula, so none was compared.", "A partly filled 5f shell has several states in r²SCAN, and a calculation can end in one that is up to 0.1 eV per atom above the lowest, with another gap and another ranking of the magnetic orders. In our tests, r²SCAN's volumes for metals with moments on plutonium ran from 6% too small to 10% too large.", "The moments on plutonium are the spins alone, without the orbital moment, which opposes the spin and is usually as large or larger. The real moments on plutonium, and their order, may be quite different, and in many such metals they vanish. With five 5f electrons plutonium's real moment is about 1 μB at most, and with six it is zero, so a larger spin here doesn't mean a larger real moment.", "Plutonium has no stable isotope, so this crystal is radioactive.", "DFT can miss strong correlation in the 5f bands of plutonium, so the real states at the Fermi level may be quite different.", "r²SCAN can give a metal moments that are too large, or that the real one lacks, and can choose the wrong order."], "structure": {"cell": {"a": 13.695, "b": 4.119, "c": 7.154, "beta": 100.06}, "sites": [["La", "2a", 0, 0, 0], ["La", "4i", 0.2517, 0, 0.75], ["Pu", "2d", 0, 0.5, 0.5], ["S", "4i", 0.1204, 0, 0.3807], ["S", "4i", 0.3761, 0, 0.1321]], "relaxed_in": "r²SCAN", "before_relaxation": {"source": "a guess, made by putting other elements into another crystal's structure, and relaxing or resizing it with learned potentials", "space_group": "C2/m", "cell": {"a": 13.609, "b": 4.112, "c": 7.126, "beta": 100.02}, "sites": [["La", "2a", 0, 0, 0], ["La", "4i", 0.2513, 0, 0.7482], ["Pu", "2d", 0, 0.5, 0.5], ["S", "4i", 0.12, 0, 0.3802], ["S", "4i", 0.3759, 0, 0.1317]]}}, "values": {"formation_energy_eV_per_atom": -2.366, "energy_above_hull_meV_per_atom": 6, "cohesive_energy_eV_per_atom": 5.72, "band_gap_eV": 0.0, "states_at_fermi_level_per_eV_per_atom": 0.58, "unenhanced_sommerfeld_coefficient_mJ_per_K2_per_mol_of_atoms": 1.37, "density_g_per_cm3": 6.59, "volume_Å3_per_atom": 24.84, "magnetic_order": "antiferromagnetic", "kind_of_order_is_decided_in_this_method": true, "net_moment_μB_per_formula_unit": 0.0, "formation_energy_with_spin_orbit_eV_per_atom": -2.349, "band_gap_with_spin_orbit_eV": 0.0, "states_at_fermi_level_with_spin_orbit_per_eV_per_atom": 0.58, "dimensions_of_bonding": 3, "is_polar": false, "nearest_neighbours_Å": {"Pu–S": 2.86, "La–S": 2.92}, "neighbours": {"La1": "6 S at 2.93 Å [LaS₆ octahedron]", "La2": "6 S (2 at 2.92, 1 at 2.93 and 3 at 2.96 Å) [LaS₆ octahedron]", "Pu": "6 S (4 at 2.86 and 2 at 2.87 Å) [PuS₆ octahedron]", "S1": "2 Pu at 2.86 Å and 4 La (2 at 2.93 and 2 at 2.96 Å)", "S2": "1 Pu at 2.87 Å and 5 La (2 at 2.92, 2 at 2.93 and 1 at 2.96 Å)"}, "lowest_mixture_of_other_formulas": [{"formula": "LaS", "space_group": "Fm-3m", "share_of_atoms": 0.75, "formation_energy_eV_per_atom": -2.435, "structure_is_from": "the Materials Project"}, {"formula": "PuS", "space_group": "R-3m", "share_of_atoms": 0.25, "formation_energy_eV_per_atom": -2.183, "structure_is_from": "the Materials Project"}], "energy_above_that_mixture_meV_per_atom": 6}, "notes_on_the_results": {"notes": ["Through its 6 S, La1 shares edges with 8 La and 4 Pu, and corners with 6 La (La–S–La 176 to 178°). Through its 6 S, La2 shares edges with 9 La and 3 Pu, and corners with 3 La (La–S–La 176 to 178°) and 3 Pu. Through its 6 S, Pu shares edges with 10 La and 2 Pu, and corners with 6 La.", "The formation energy is relative to double hcp La, distorted δ-Pu (not its usual form, antiferromagnetic in r²SCAN, unlike the real metal) and orthorhombic S₈.", "The relaxed crystal is itself among the listed phases, one built by analogy with a form of CeSm₃S₄."]}, "run_times": {"relaxation_and_ground_state": ["The learned potential PET-OMat, first guess at the structure, which DFT may not use (8 atoms): 12 s on 4 vCPUs (AMD EPYC).", "r²SCAN single point, 2 runs (8 atoms, spin-polarised): 53 s (60 k-points) and 77 s (160 k-points, light settings) on 4 vCPUs (Intel Xeon).", "r²SCAN single point, 8 runs (spin-polarised): from 18 s (16 atoms, 80 k-points, light settings) to 76 s (8 atoms, 432 k-points) on 16 vCPUs, summing to 4.9 min.", "r²SCAN relaxation, 3 runs (spin-polarised): from 59 s (8 atoms, 432 k-points, 4 steps) to 4.2 min (8 atoms, 225 k-points, 5 steps) on 16 vCPUs, summing to 6.5 min.", "r²SCAN single point with band energies (16 atoms, 240 k-points, bands at 168 k-points, spin-polarised): 2.5 min on 16 vCPUs (Intel Xeon).", "r²SCAN single point with density of states (16 atoms, 48 k-points, 384-point k-mesh for the density of states, spin-polarised): 39 s on 16 vCPUs (Intel Xeon).", "r²SCAN+SOC single point with density of states (16 atoms, 48 k-points, 384-point k-mesh for the density of states): 11 min on 16 vCPUs (Intel Xeon).", "Together these used 7.0 vCPU-hours."]}}